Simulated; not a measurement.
{"material": "amorphous SiO₂/largely crystalline HfO₂ with an oxide layer of 50% Dy and 50% Sm", "family": "dipole layers between amorphous silica and largely crystalline hafnia", "design": {"dopant": "Dy", "codopant": "Sm", "share": 50}, "added_cations_1e14_per_cm2": {"Dy": 3.63, "Sm": 3.63}, "method": "Learned potentials made this structure. NEP89 quenched the two films, and PET-MAD relaxed them, and then, with every mass set to 25 u, melted the middle of the stack at 5000 K, held it at 3200 K for 4.5 ps, cooled it to 1400 K in 9 ps and then to 100 K, and relaxed it. r²SCAN in our DFT code at 500 eV (PAW, Γ point, dipole correction) then relaxed it for up to 12 steps, towards 0.12 eV/Å. Atoms tagged 0 stayed where the potentials put them, and those tagged 2 moved as one body. The undoped stacks' and crystalline oxides' values were calculated beforehand in our DFT code, with the same PAW files. A threshold shift is the vacuum step of a blank, which is the same stack with a layer of HfO₂, less this stack's. The learned potential is poor for open 4f shells, so it melted Y in place of Dy, and only the DFT relaxation tells the two apart. There Dy is trivalent, with its 4f electrons held in the core, so their levels are left out of the gap. The learned potential is poor for open 4f shells, so it melted Y in place of Sm, and only the DFT relaxation tells the two apart. There Sm is trivalent, with its 4f electrons held in the core, so their levels are left out of the gap.", "check_against_measurements": "This method missed its check: for six elements, differences between mean shifts were 0.32 V off, where 0.25 was allowed and predicting no change gives 0.44. That supports a large change's direction, and not its size. The other quantities are unchecked. Measured with Dy alone, in other stacks: about −0.25 V from a 1 nm cap, of which an unknown share reached the interface (Van Elshocht et al., Journal of Vacuum Science and Technology B 27, 209, 2009). No measured shift was compared for Sm.", "limits": "There is no silicon channel, gate metal or fixed charge, and the layer was put at the interface by hand. The potentials have no explicit long-range electrostatics. PET-MAD's energies favour large dipoles more than r²SCAN's do, so it probably exaggerates differences between layers. The slab's free faces can set its gap. The melt's height is fixed by an assumed volume for each oxide, which the added thickness mostly repeats.", "note": "This is one small glass. Its step scatters from glass to glass by 0.6 to 1.2 V, depending on the layer, so only the mean of many is a prediction. A state's shares are as our DFT code divides it among the atoms, and another division would give other shares.", "caution": "Some of these results are doubtful; see the notes after them.", "zero_of_the_shifts": "The blank only adds HfO₂ to HfO₂, which should shift nothing, yet its vacuum step lies 0.26 ± 0.05 V from that of the stack with no layer, for an unknown cause. So the zero of these shifts is unsure by about that much, and those from the blank were mostly more negative than the measured ones.", "threshold_shift_of_all_cells_V": {"mean": -0.524, "standard_error": 0.077, "cells": 128, "mean_from_the_stack_with_no_layer": -0.259}, "r2SCAN": {"vacuum_step_hafnia_less_silica_eV": -1.688, "slab_gap_eV": 4.052, "highest_filled_state_shares": {"O": 0.94, "Si": 0.01, "Hf": 0.01, "Sm": 0.02, "Dy": 0.01}, "lowest_empty_state_shares": {"O": 0.53, "Si": 0.01, "Hf": 0.37, "Sm": 0.06, "Dy": 0.03}, "threshold_shift_V": 0.071, "largest_force_left_eV_per_angstrom": 0.148, "dopants": {"Dy": {"effective_coordination_number": 5.49, "oxygen_bond_angstrom": 2.261, "share_of_its_oxygens_on_Si": 0.55, "share_of_its_oxygens_on_Hf": 0.3}, "Sm": {"effective_coordination_number": 5.15, "oxygen_bond_angstrom": 2.303, "share_of_its_oxygens_on_Si": 0.4, "share_of_its_oxygens_on_Hf": 0.55}}, "Si_O_Si_bridges": 41, "oxygens_on_one_Si": 14, "O_O_bonds": 0}, "structure_from_the_learned_potentials": {"cell_angstrom": [10.5, 10.5, 29.0], "elements": "O O O O Si O Si O O O O O Si O O Si Si Si O Si Si O O O Si O Si O O Si O O O Si O O O O O Si Si O O Si O O O O O Si Si O O O O O O Si Si O Si O O O Si Si O O Si O O Si O O Hf Hf O O O O O O O O O Hf Hf O Hf O Hf Hf Hf Hf O O Hf O Hf O O O O O O O O Hf Hf O Hf Hf Hf O O O Hf O O O O O O Hf O Hf O O O O O O Hf Hf O O O Hf O O O O Hf Hf O O Sm Sm O Dy Sm O O O O O O Dy O Dy Dy O O Sm", "tags": "10110000110111101011100100001110110111110001000101110100000011100101001011211212112221121211122221221211121222221122222121121111121221211112221211111111111111111111", "positions_angstrom": [[3.114, 7.369, 10.764], [8.443, 6.073, 7.672], [7.189, 6.228, 11.708], [4.922, 9.177, 11.103], [9.724, 2.888, 8.154], [2.887, 0.908, 7.858], [4.263, 3.494, 6.826], [10.034, 6.24, 5.663], [0.472, 9.057, 10.164], [0.465, 9.302, 12.798], [4.219, 4.968, 6.159], [9.423, 6.367, 10.18], [3.6, 1.781, 9.089], [7.459, 4.667, 9.672], [1.636, 7.008, 13.691], [7.697, 0.242, 5.684], [2.152, 2.461, 11.873], [8.454, 5.959, 6.039], [6.155, 0.888, 11.81], [1.683, 8.629, 13.626], [6.326, 5.112, 10.764], [3.634, 6.554, 8.021], [2.22, 6.694, 5.857], [9.215, 0.263, 11.367], [1.938, 1.7, 6.772], [7.77, 4.581, 5.449], [6.352, 8.117, 5.943], [4.83, 7.526, 5.799], [7.173, 6.572, 15.342], [5.704, 10.498, 10.589], [9.689, 5.889, 12.641], [3.028, 2.708, 6.07], [8.91, 8.742, 8.71], [8.798, 5.372, 9.059], [8.655, 2.882, 6.966], [9.44, 1.974, 9.474], [3.027, 9.094, 12.869], [1.632, 3.926, 12.51], [2.865, 2.255, 10.44], [9.72, 1.786, 11.088], [7.491, 9.409, 8.327], [9.236, 10.458, 5.24], [0.541, 7.594, 7.757], [10.013, 9.397, 11.499], [6.641, 9.567, 5.211], [3.904, 3.24, 8.418], [10.012, 4.357, 8.788], [6.898, 9.88, 9.711], [6.643, 8.289, 7.526], [3.571, 6.184, 9.609], [8.741, 6.707, 11.635], [8.86, 8.289, 11.777], [7.672, 0.173, 7.318], [5.897, 8.713, 16.403], [0.144, 10.117, 7.525], [0.609, 8.67, 5.356], [5.844, 3.1, 6.655], [0.024, 8.908, 8.605], [0.727, 7.261, 6.157], [7.322, 1.73, 5.131], [7.202, 7.732, 16.405], [0.781, 1.639, 11.604], [2.403, 5.168, 9.962], [1.306, 0.767, 5.6], [0.179, 10.134, 5.894], [4.021, 8.17, 11.94], [0.671, 2.4, 7.573], [9.049, 2.899, 11.993], [3.73, 6.478, 6.423], [7.495, 7.1, 5.397], [4.832, 0.853, 9.508], [7.357, 3.101, 6.038], [5.882, 1.312, 15.245], [10.242, 1.814, 20.163], [7.417, 7.157, 23.44], [8.92, 2.032, 18.389], [10.281, 7.047, 18.044], [8.565, 1.908, 23.868], [7.688, 7.087, 17.918], [8.891, 3.659, 22.055], [10.256, 5.49, 20.212], [2.316, 8.957, 19.895], [3.315, 5.404, 23.866], [0.917, 3.655, 21.863], [0.878, 8.907, 23.821], [8.979, 8.856, 18.524], [6.788, 0.109, 16.531], [8.566, 8.906, 23.869], [6.193, 3.665, 19.703], [6.166, 3.66, 21.856], [1.291, 0.221, 19.677], [1.107, 3.536, 19.819], [1.229, 7.222, 19.633], [7.418, 3.658, 23.442], [3.321, 8.911, 23.865], [6.125, 8.909, 23.81], [4.757, 8.91, 22.335], [5.43, 0.27, 18.003], [10.009, 8.908, 22.346], [3.32, 1.908, 23.864], [0.524, 4.746, 15.142], [3.636, 3.658, 22.048], [10.264, 3.699, 18.288], [4.699, 7.07, 12.862], [10.314, 8.868, 20.064], [3.641, 7.158, 22.055], [4.751, 3.976, 14.678], [4.756, 1.91, 22.335], [7.42, 0.156, 23.442], [0.876, 1.909, 23.823], [10.008, 1.909, 22.347], [2.17, 3.656, 23.445], [6.362, 0.289, 19.808], [1.442, 1.871, 15.588], [8.89, 7.161, 22.05], [6.12, 5.408, 23.812], [2.17, 7.158, 23.446], [6.167, 7.156, 21.854], [0.919, 7.16, 21.862], [4.963, 5.373, 20.214], [3.64, 0.16, 22.048], [7.922, 0.104, 18.415], [7.599, 8.714, 19.927], [2.175, 0.157, 23.447], [2.459, 0.006, 17.764], [6.322, 7.114, 19.778], [7.736, 3.844, 18.033], [7.551, 2.07, 19.841], [5.121, 1.922, 20.249], [0.873, 5.412, 23.814], [5.1, 8.969, 20.155], [8.563, 5.41, 23.865], [4.754, 5.407, 22.337], [3.77, 5.465, 18.208], [6.124, 1.91, 23.809], [2.423, 7.274, 17.925], [3.204, 2.07, 13.05], [9.002, 5.381, 18.631], [7.533, 5.446, 19.977], [8.893, 0.158, 22.056], [0.919, 0.157, 21.866], [6.168, 0.157, 21.856], [1.164, 0.195, 16.383], [10.004, 5.411, 22.341], [8.359, 8.958, 16.398], [10.387, 0.186, 17.991], [1.279, 6.538, 16.004], [3.962, 8.973, 18.245], [8.147, 1.726, 16.536], [5.955, 5.609, 13.771], [5.441, 2.277, 13.189], [2.241, 1.974, 19.627], [5.071, 3.903, 17.989], [5.801, 4.124, 11.902], [1.497, 9.054, 15.214], [2.896, 5.147, 16.434], [5.12, 5.828, 9.981], [2.484, 3.6, 14.808], [2.23, 5.237, 19.524], [6.434, 3.305, 16.173], [1.336, 5.891, 11.646], [5.042, 6.997, 18.223], [7.445, 3.947, 14.39], [9.468, 4.006, 13.769]]}, "structure_after_r2SCAN": {"cell_angstrom": [10.5, 10.5, 29.0], "elements": "O O O O Si O Si O O O O O Si O O Si Si Si O Si Si O O O Si O Si O O Si O O O Si O O O O O Si Si O O Si O O O O O Si Si O O O O O O Si Si O Si O O O Si Si O O Si O O Si O O Hf Hf O O O O O O O O O Hf Hf O Hf O Hf Hf Hf Hf O O Hf O Hf O O O O O O O O Hf Hf O Hf Hf Hf O O O Hf O O O O O O Hf O Hf O O O O O O Hf Hf O O O Hf O O O O Hf Hf O O Sm Sm O Dy Sm O O O O O O Dy O Dy Dy O O Sm", "tags": "10110000110111101011100100001110110111110001000101110100000011100101001011211212112221121211122221221211121222221122222121121111121221211112221211111111111111111111", "positions_angstrom": [[2.918, 7.262, 10.67], [8.443, 6.073, 7.672], [7.098, 6.324, 11.56], [4.684, 9.035, 10.63], [9.724, 2.888, 8.154], [2.887, 0.908, 7.858], [4.263, 3.494, 6.826], [10.034, 6.24, 5.663], [0.466, 9.032, 10.168], [0.384, 9.651, 12.749], [4.219, 4.968, 6.159], [9.414, 6.361, 10.178], [3.584, 1.786, 9.081], [7.439, 4.674, 9.605], [1.419, 7.213, 13.316], [7.697, 0.242, 5.684], [1.972, 2.432, 11.798], [8.454, 5.959, 6.039], [5.953, 0.448, 11.933], [1.623, 8.817, 13.363], [6.287, 5.161, 10.642], [3.634, 6.554, 8.021], [2.22, 6.694, 5.857], [9.056, 0.17, 11.19], [1.938, 1.7, 6.772], [7.77, 4.581, 5.449], [6.352, 8.117, 5.943], [4.83, 7.526, 5.799], [7.166, 6.9, 14.866], [5.598, 10.36, 10.514], [9.529, 5.607, 12.565], [3.028, 2.708, 6.07], [8.909, 8.745, 8.724], [8.8, 5.372, 9.043], [8.655, 2.882, 6.966], [9.303, 1.984, 9.421], [2.942, 9.229, 12.548], [1.601, 3.945, 12.374], [2.788, 2.184, 10.424], [9.48, 1.731, 11.024], [7.491, 9.409, 8.327], [9.236, 10.458, 5.24], [0.541, 7.594, 7.757], [9.952, 9.393, 11.451], [6.641, 9.567, 5.211], [3.904, 3.24, 8.418], [10.012, 4.357, 8.788], [6.878, 9.868, 9.696], [6.643, 8.289, 7.526], [3.465, 6.104, 9.558], [8.698, 6.612, 11.659], [8.991, 8.169, 11.893], [7.672, 0.173, 7.318], [5.888, 8.989, 16.016], [0.144, 10.117, 7.525], [0.609, 8.67, 5.356], [5.844, 3.1, 6.655], [0.024, 8.908, 8.605], [0.727, 7.261, 6.157], [7.322, 1.73, 5.131], [7.192, 8.005, 15.964], [0.554, 1.731, 11.494], [2.3, 5.066, 9.842], [1.306, 0.767, 5.6], [0.179, 10.134, 5.894], [3.867, 8.172, 11.699], [0.671, 2.4, 7.573], [8.678, 2.689, 11.993], [3.73, 6.478, 6.423], [7.495, 7.1, 5.397], [4.883, 0.978, 9.549], [7.357, 3.101, 6.038], [5.812, 1.468, 14.878], [10.138, 2.11, 19.702], [7.31, 7.453, 22.998], [8.826, 2.328, 17.97], [10.185, 7.336, 17.666], [8.458, 2.204, 23.426], [7.61, 7.365, 17.489], [8.784, 3.955, 21.613], [10.121, 5.757, 19.78], [2.194, 9.313, 19.376], [3.207, 5.7, 23.424], [0.81, 3.951, 21.42], [0.771, 9.203, 23.379], [8.904, 9.137, 18.139], [6.818, 0.338, 16.103], [8.459, 9.202, 23.426], [6.106, 3.944, 19.295], [6.058, 3.956, 21.414], [1.193, 0.562, 19.222], [0.991, 3.861, 19.38], [1.134, 7.534, 19.23], [7.31, 3.954, 23.0], [3.213, 9.207, 23.423], [6.017, 9.205, 23.368], [4.649, 9.206, 21.893], [5.401, 0.645, 17.523], [9.901, 9.204, 21.904], [3.212, 2.204, 23.422], [0.467, 4.869, 14.88], [3.529, 3.954, 21.605], [10.156, 4.0, 17.834], [4.575, 7.187, 12.712], [10.202, 9.144, 19.685], [3.534, 7.454, 21.613], [4.585, 4.063, 14.435], [4.649, 2.206, 21.893], [7.313, 0.452, 23.0], [0.768, 2.205, 23.381], [9.901, 2.205, 21.905], [2.063, 3.952, 23.003], [6.259, 0.582, 19.361], [0.794, 2.076, 15.06], [8.782, 7.457, 21.608], [6.012, 5.704, 23.37], [2.063, 7.454, 23.004], [6.06, 7.452, 21.412], [0.812, 7.456, 21.419], [4.853, 5.69, 19.791], [3.532, 0.456, 21.606], [7.849, 0.393, 18.003], [7.49, 9.002, 19.501], [2.067, 0.453, 23.005], [2.307, 0.473, 17.208], [6.198, 7.42, 19.326], [7.615, 4.08, 17.642], [7.456, 2.343, 19.428], [5.02, 2.206, 19.816], [0.765, 5.708, 23.372], [4.982, 9.269, 19.675], [8.455, 5.706, 23.423], [4.646, 5.703, 21.895], [3.667, 5.752, 17.875], [6.017, 2.206, 23.367], [2.349, 7.508, 17.565], [2.926, 1.962, 13.026], [8.868, 5.659, 18.208], [7.413, 5.745, 19.545], [8.785, 0.454, 21.614], [0.811, 0.453, 21.424], [6.06, 0.453, 21.413], [0.915, 0.391, 15.921], [9.897, 5.707, 21.899], [8.368, 9.218, 15.974], [10.274, 0.362, 17.601], [1.128, 6.747, 15.672], [3.864, 9.316, 17.656], [8.174, 1.983, 16.059], [5.85, 5.698, 13.566], [5.193, 2.25, 12.852], [2.139, 2.311, 19.19], [4.934, 4.162, 17.654], [5.775, 4.163, 11.766], [1.586, 9.197, 14.971], [2.776, 5.296, 16.154], [5.029, 5.819, 9.919], [2.314, 3.694, 14.619], [2.114, 5.547, 19.195], [6.167, 3.41, 15.894], [1.126, 5.84, 11.47], [4.966, 7.256, 17.749], [7.325, 4.218, 14.354], [9.351, 3.618, 13.916]]}, "notes_on_the_results": {"known_limit": "Where our DFT code holds a lanthanide's 4f shell in the core, it uses pslibrary's PAW files with an added f projector. That projector was set by agreement with VASP, so a repeat in VASP isn't wholly independent. "}, "run_times": ["melt and quench of 2 cells with the learned potential PET-MAD, 64 runs (164 atoms): 3,714 to 6,602 s each on 4 vCPUs (AMD EPYC).", "r²SCAN relaxation in our DFT code, 128 runs (164 atoms): 125 to 1,239 s each on 16 vCPUs (AMD EPYC, Intel Xeon).", "HSE06 single point in our DFT code, 4 runs (164 atoms): 522 to 854 s each on 16 vCPUs (AMD EPYC, Intel Xeon)."]}